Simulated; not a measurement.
{"title": "Diffusion of Ga through TiC, by C vacancies", "series": ["Ga in conducting carbides, on a non-metal's site", "Guests in TiC, on the C site"], "method": "Plane-wave PAW DFT in our DFT code, in a neutral periodic cell of the ideal crystal, of fixed size, at 0 K, with no zero-point energy or spin–orbit coupling. The learned potential PET-OMat-S 1.0 proposed starting structures, and gives none of the values. r²SCAN relaxed them with quicker settings: a 2×2×2 k-mesh, a smearing of 0.2 eV, coarser grids, larger cores for a host's late metals, and plane waves that fade out around 390 eV. r²SCAN's energies are single points at those structures, on a 6×6×6 mesh (interpolated from a coarser one) with that cutoff at 390 eV and a search for lower electronic and magnetic states, and are extrapolated from a smearing of 0.1 eV to none. PBEsol, RPBE and optB86b-vdW gave single points on the coarse mesh, with spin only where r²SCAN has moments and with those structures stretched to each one's own lattice, and take r²SCAN's correction for the mesh.", "search": "The potential found 7 forms and tried 54 paths between them. r²SCAN then made 8 relaxations, screened the saddles that could matter by single points, and made 2 climbing-image elastic bands, from bent starts. No saddle's vibrations were calculated. The search allows one vacancy, within 5.6 Å of the guest, and at most one host atom on a wrong site, so it leaves out clusters of vacancies. This is diffusion through the perfect lattice, while in a real film grain boundaries are often much faster.", "definitions": "The migration barrier is the highest saddle of the lowest path found on which the guest can travel without end, over the defect's lowest form. The pair has to travel as a whole, so the vacancy must also get round the guest, or leave it and come back. A binding energy is positive where the two attract. The activation energies are the highest saddle over the lone guest on its site, with and without the cost of making the vacancy, and hold at low temperature while few guests are paired. But where a vacancy costs less than the binding energy, most guests on these sites are paired in equilibrium, so the one with equilibrium vacancies counts from the pair, and equals the migration barrier. Clusters aren't allowed for. A guest that prefers another sort of site has to pay that difference too. A removed host atom goes to a reservoir at either of two limits. Each is where the host meets that pure element (hexagonal close-packed Ti; diamond) or, if that comes first, where the other element's vacancies cost nothing. Each method has its own limits, which are named as in r²SCAN. These are outer bounds, which ignore antisites, the host's other compounds and any that the guest would form. A relaxation volume is by how much the defect would swell a free crystal, and directions are on the conventional cell's three axes.", "known_errors": "Against measurements, the main method's activation energies with equilibrium vacancies, taken at a pure element's chemical potential or midway between the two and not at these records' narrower limits, were 51% off on average (2.25 eV, and at worst 101% too high, for Mo in MoSi₂) for 10 cases in TiC, ZrC, NbC, NiAl, MoSi₂, TiSi₂, CoSi₂ and TiN, and 9 were too high. That misses our mark for the values. The other functionals erred alike. The cell's size and the search's limits explain a part. The rest, which wasn't tested, is probably that real samples are off stoichiometry, and diffuse by clusters of defects or along boundaries. So diffusion in a real film may be many decades faster. The barrier wasn't checked apart from the other terms. In tests, a final mesh 1.6 times as dense moved 9 barriers by 0.01 eV on average (0.4% of their size, and 0.03 eV at most), and 21 vacancies' formation energies by 0.03 eV on average (1.4% of their size, and 0.13 eV at most). Cells of twice the size moved 14 barriers by 0.09 eV on average (3.0% of their size, and 0.39 eV at most), and 12 vacancies' formation energies by 0.07 eV on average (2.3% of their size, and 0.29 eV at most). VASP in our DFT code's place moved 7 barriers by 0.01 eV on average (0.3% of their size, and 0.02 eV at most), and 4 vacancies' formation energies by 0.01 eV on average (0.3% of their size, and 0.02 eV at most). The search can miss a lower path or form. Of 53 routes that a test searched again, twice as hard and with other potentials, 4 ended with a saddle or a resting form over 0.1 eV lower, and 2 with one that much higher, by up to 23% of the barrier. Binding energies are less sure in proportion. The denser mesh moved 7 of them by 0.03 eV on average (9% of their size, and 0.06 eV at most), and the larger cells moved 10 by 0.04 eV (10%, and 0.14 eV at most).", "host": {"name": "TiC", "structure": "rock salt", "space_group": "Fm-3m (225)", "r²SCAN lattice constants, Å": [4.328, 4.328, 4.328], "r²SCAN bulk modulus, GPa": 263, "supercell": "128 sites, at least 12.24 Å from their images", "formation energy, eV per atom": {"r²SCAN": -1.04, "PBEsol": -0.93, "RPBE": -0.88, "optB86b-vdW": -0.97}, "r²SCAN mean Bader charges, e": {"Ti": 1.79, "C": -1.79}, "r²SCAN chemical potentials, in eV from the pure elements'": {"Ti-rich (where C vacancies cost nothing)": {"Ti": -1.29, "C": -0.8}, "C-rich": {"Ti": -2.09, "C": 0.0}}}, "values": {"migration barrier, eV": {"r²SCAN": 2.68, "PBEsol": 2.67, "RPBE": 2.43, "optB86b-vdW": 2.71}, "vacancy's formation energy, eV": {"against pure C": {"r²SCAN": 0.8, "PBEsol": 0.67, "RPBE": 0.5, "optB86b-vdW": 0.86}, "Ti-rich (where C vacancies cost nothing)": {"r²SCAN": 0.0, "PBEsol": 0.0, "RPBE": 0.0, "optB86b-vdW": 0.0}, "C-rich": {"r²SCAN": 0.8, "PBEsol": 0.67, "RPBE": 0.5, "optB86b-vdW": 0.86}}, "activation energy with equilibrium vacancies, eV": {"Ti-rich (where C vacancies cost nothing)": {"r²SCAN": 2.68, "PBEsol": 2.67, "RPBE": 2.43, "optB86b-vdW": 2.71}, "C-rich": {"r²SCAN": 3.41, "PBEsol": 3.26, "RPBE": 2.85, "optB86b-vdW": 3.5}}, "binding energy of the lowest pair, eV": {"r²SCAN": 0.07, "PBEsol": 0.08, "RPBE": 0.08, "optB86b-vdW": 0.08}, "activation energy at a fixed concentration of vacancies, eV": {"r²SCAN": 2.61, "PBEsol": 2.59, "RPBE": 2.35, "optB86b-vdW": 2.64}, "r²SCAN binding energy of a pair 5.3 Å apart, eV": 0.07, "the path's highest hop that moves the guest": {"in which": "the guest moves 2.91 Å", "its top over the lowest pair, eV": {"r²SCAN": 1.5, "PBEsol": 1.72, "RPBE": 1.49, "optB86b-vdW": 1.75}}, "directions": "That barrier is for travel in all three dimensions.", "agreement": "r²SCAN, PBEsol, RPBE and optB86b-vdW put the migration barrier from 2.43 to 2.71 eV, a spread of 10% of r²SCAN's value."}, "rates": {"about": "Each is log₁₀ of a rate in s⁻¹, as ν exp(−E/kT) with that functional's energy. ν is 17 THz, the frequency in a sine-shaped well of the limiting hop's r²SCAN height, length and mass. That leaves out the entropy and the number of equivalent hops, which can add two or more decades, and an error of 0.1 eV is 0.75 decades at 400 °C.", "one pair's passages over the highest saddle": {"100 °C": {"r²SCAN": -22.9, "PBEsol": -22.8, "RPBE": -19.6, "optB86b-vdW": -23.4}, "400 °C": {"r²SCAN": -6.8, "PBEsol": -6.8, "RPBE": -4.9, "optB86b-vdW": -7.1}, "800 °C": {"r²SCAN": 0.7, "PBEsol": 0.7, "RPBE": 1.8, "optB86b-vdW": 0.5}}}, "the lowest form, in r²SCAN": {"form": "The guest is on a site of C, 0.01 Å from its centre. Empty site: C (5.3 Å from the guest).", "guest's nearest atoms' distances, Å": {"Ti": [2.38, 2.38, 2.38, 2.38, 2.38, 2.39], "C": [3.06, 3.06, 3.07, 3.07, 3.07, 3.07, 3.07, 3.07, 3.08, 3.08, 3.08, 3.08]}, "guest's moment, μB": 0.0, "relaxation volume, Å³": 12.5, "atoms around the guest (x y z from it, Å)": "Ti 0.01 0.01 2.38; Ti 0.00 -2.38 -0.02; Ti -2.38 0.00 -0.02; Ti 2.38 -0.02 -0.03; Ti -0.02 2.38 -0.03; Ti 0.00 0.00 -2.39; C 0.00 -2.17 2.15; C -2.17 0.00 2.15; C 2.17 2.17 0.00; C -2.17 -2.17 -0.01; C 2.17 0.01 2.17; C 0.01 2.17 2.17; C 2.17 -2.17 -0.02; C -2.17 2.17 -0.02; C -2.17 0.00 -2.18; C 0.00 -2.17 -2.18; C 0.00 2.17 -2.18; C 2.17 0.00 -2.19"}, "the highest saddle, in r²SCAN": {"on a hop in which": "an atom of C moves 1.91 Å", "that atom's nearest atoms' distances, Å": {"Ga": [2.0], "Ti": [2.02, 2.03, 2.05], "C": [2.11]}, "guest's nearest atoms' distances, Å": {"C": [2.0], "Ti": [2.37, 2.37, 2.39, 2.39, 2.42, 2.42]}, "guest's Bader charge, e": -0.33, "guest's Bader volume, Å³": 14.2, "guest's moment, μB": 0.0, "relaxation volume, Å³": 17.8, "atoms around the guest (x y z from it, Å)": "C 1.34 -0.71 1.30; Ti -0.24 0.04 2.36; Ti -0.09 2.37 -0.09; Ti -0.08 -2.38 -0.16; Ti 2.37 0.03 -0.29; Ti -2.41 -0.03 -0.05; Ti -0.07 -0.01 -2.42; C -0.08 2.11 2.10; C 2.08 -2.16 -0.03; C 2.10 2.14 -0.08; C -2.27 -0.04 2.11; C -2.25 2.15 -0.07; C -0.08 2.16 -2.25; C 2.11 -0.02 -2.30; C -0.08 -2.20 -2.21; C -2.23 -2.19 -0.05; C -2.24 -0.02 -2.24"}, "path": {"about": "Energies here are r²SCAN's with the quicker settings, over form A, which is the lowest with the final ones. These hops can be repeated without end, and each round advances the guest by 1.53 Å along [1 -1 0] on average.", "forms": {"A": {"energy, eV": 0.0, "form": "The guest is on a site of C, 0.01 Å from its centre. Empty site: C (5.3 Å from the guest)."}, "B": {"energy, eV": 0.1, "form": "The guest is on a site of C, 0.07 Å from its centre. Empty site: C (3.0 Å from the guest)."}, "C": {"energy, eV": 1.82, "form": "The guest is on a site of C, 0.02 Å from its centre. Empty or shared sites: C (3.1 Å from the guest), C (3.1 Å from the guest). An atom of C (2.0 Å from the guest) lies off the sites, 1.47 Å from an atom of C."}}, "hops": [{"from": "B", "to": "C", "in which": "an atom of C moves 1.91 Å", "top, eV": 2.75}, {"from": "C", "to": "B", "in which": "an atom of C moves 1.91 Å", "top, eV": 2.75}, {"from": "B", "to": "B", "in which": "the guest moves 2.91 Å", "top, eV": 1.54}]}, "run_times": ["r²SCAN relaxation of the perfect supercell, in our DFT code (128 atoms): 61 s on 16 vCPUs (AMD EPYC).", "r²SCAN single points at the full cutoff, on the fine mesh with a search for lower electronic states, and on the coarse mesh, in our DFT code, 2 runs (127 to 128 atoms): 346 to 355 s each on 32 vCPUs (AMD EPYC).", "single points in PBEsol, RPBE, optB86b-vdW, in our DFT code, 2 runs (127 to 128 atoms): 92 to 114 s each on 8 vCPUs (AMD EPYC).", "relaxations of a reference crystal or molecule in each functional, in our DFT code, 8 runs (2 to 8 atoms): 4 to 217 s each on 8 vCPUs (AMD EPYC, Intel Xeon).", "a search for forms and paths with the learned potential PET-OMat-S 1.0, which only proposes structures (127 atoms): 600 s on 8 vCPUs (AMD EPYC).", "a stretch of the search for the lowest path, which is many r²SCAN relaxations and elastic bands, in our DFT code (127 atoms): 86 s on one H100.", "r²SCAN single points at the full cutoff, on the fine mesh with a search for lower electronic states, and on the coarse mesh, in our DFT code, 4 runs (127 to 128 atoms): 28 to 35 s each on one H100.", "single points in PBEsol, RPBE, optB86b-vdW, in our DFT code, 2 runs (127 to 128 atoms): 16 to 31 s each on one H100.", "a search for single sites' forms with the learned potential PET-OMat-S 1.0, which only proposes structures, 2 runs (127 to 128 atoms): 68 to 354 s each on 4 vCPUs (AMD EPYC, Intel Xeon).", "r²SCAN relaxations of one site, in our DFT code, 2 runs (127 to 128 atoms): 51 to 80 s each on 8 vCPUs (AMD EPYC)."]}